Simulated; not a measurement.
{"formula": "Zn4AsNBr2", "space_group": "I-4", "property": "orbital make-up of the electronic states", "method": {"name": "r²SCAN, with Löwdin's projections of the states", "program": "our DFT code", "known_error": "In our tests on 61 crystals, our DFT code and VASP agreed within 0.05 eV on a centre and 1 point on a share nine times in ten, but another choice of orbitals often changes a share by 10 to 60% of itself, and typically moves a centre by 0.1 eV, or by 0.3 for an early metal's d and 0.7 for a metal's p."}, "notes": ["Our DFT code projects the states on free atoms' orbitals, made orthogonal by Löwdin's method, and our own script averages over energy, so counts and shares are approximate.", "A shell's centre is the mean energy of the middle 80% of its filled states, over all its element's atoms, and its marks are the means around their 10% and 90% points. Its count includes its share of the bonds, so a formally empty shell has one too.", "What a shell has below the lowest energy that is counted, as in the 2s bands of N, O and F, is left out, so its count can be short.", "In our tests against measurement (in arXiv:1505.05245 and arXiv:2007.11150), r²SCAN put the d states of Zn and Cd 1.6 to 3.2 eV too high.", "Energies are from the valence-band top, and states are counted down to −12 eV, or −17 for Zn 3d and As 4s. A shell may have gaps between its marks, so its centre is a mean and needn't be a level. Weight in a distant band can pull a mark far out, and the centre too.", "The shares of the highest filled and the lowest empty state are means over any states that are degenerate with them. Those within 0.3 eV can differ, since a flatter band nearby can outweigh that state.", "These states are calculated without spin–orbit coupling, which would split Br 4p.", "The remaining notes are on the crystal's structure and ground state.", "The gap in r²SCAN is typically 20 to 30% too narrow, by our tests."], "caution": "Some of these results are doubtful; see the notes after them.", "structure": {"cell": {"a": 5.612, "c": 10.777}, "sites": [["Zn", "8g", 0.1531, 0.284, 0.1378], ["As", "2a", 0, 0, 0], ["N", "2c", 0, 0.5, 0.25], ["Br", "2b", 0, 0, 0.5], ["Br", "2d", 0, 0.5, 0.75]], "relaxed_in": "r²SCAN", "starting_structure": "a calculated one from the Open Quantum Materials Database"}, "values": {"filled_shells": {"Zn 3d": {"electrons_per_atom": 10.0, "centre_eV": -6.07, "lower_mark_eV": -6.6, "upper_mark_eV": -5.4}, "As 4s": {"electrons_per_atom": 1.8, "centre_eV": -10.08, "lower_mark_eV": -10.4, "upper_mark_eV": -5.9}, "As 4p": {"electrons_per_atom": 4.6, "centre_eV": -1.5, "lower_mark_eV": -5.0, "upper_mark_eV": -0.3}, "N 2p": {"electrons_per_atom": 4.9, "centre_eV": -2.74, "lower_mark_eV": -6.7, "upper_mark_eV": -0.5}, "Br 4p": {"electrons_per_atom": 5.7, "centre_eV": -3.03, "lower_mark_eV": -4.8, "upper_mark_eV": -1.3}}, "shares_within_0.3_eV_of_the_valence_band_top_percent": {"As 4p": 48, "Br 4p": 20, "N 2p": 17, "Zn 3d": 6, "the rest": 8}, "shares_within_0.3_eV_of_the_conduction_band_bottom_percent": {"As 4s": 12, "As 4p": 2, "Br 4p": 2, "Zn 3d": 2, "N 2p": 2, "the rest": 79}, "shares_of_the_highest_filled_state_percent": {"As 4p": 43, "Br 4p": 25, "N 2p": 17, "Zn 3d": 7, "the rest": 7}, "shares_of_the_lowest_empty_state_percent": {"As 4s": 13, "Zn 3d": 2, "the rest": 84}}, "ground_state": {"method": "r²SCAN", "program": "our DFT code", "energy_above_hull_meV_per_atom": 29, "magnetic_order": "none"}, "notes_on_the_results": {"notes": ["The rest of the states lies in shells that aren't named, such as most elements' outer s, or in no orbital, as between the atoms. At the conduction-band bottom it is so large that the named shells are a poor description. Most metals' empty p shells aren't projected on, so their neighbours' counts and shares take in part of that weight."]}, "run_times": {"this_property": ["Our DFT code, r²SCAN single point with density of states (8 atoms, 5×5×5 k-mesh, 11×11×11 k-mesh for the density of states): 28 s on 16 vCPUs (Intel Xeon)."]}}